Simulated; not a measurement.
{"formula": "C15H13NO", "space_group": "Cc", "property": "spin–orbit splittings at the band edges", "method": {"name": "r²SCAN with spin–orbit coupling", "program": "dft", "known_error": "In our tests on 11 semiconductors with no atom heavier than tellurium, r²SCAN's split-off energies were typically 5% under the measured ones (in Carrier and Wei, arXiv:cond-mat/0403409), while its gaps are usually too narrow, and its spin splittings have had only one test against measurement (Sakano et al., arXiv:1205.3005)."}, "notes": ["The bands, and so the gap, were made self-consistent with spin–orbit coupling, with no atom moved.", "Coordinates of k are in the reciprocal axes of the conventional cell.", "The remaining notes are on the crystal's structure and ground state.", "In a crystal of molecules, the gap in r²SCAN+rVV10 was typically 35 to 45% narrower than by G₀W₀ in our tests."], "structure": {"cell": {"a": 16.596, "b": 4.801, "c": 15.175, "beta": 117.58}, "sites": [["C", "4a", 0, 0.0179, 0], ["C", "4a", 0.0157, 0.312, 0.6189], ["C", "4a", 0.0253, 0.1712, 0.9396], ["C", "4a", 0.0458, 0.4793, 0.1907], ["C", "4a", 0.0583, 0.1884, 0.5633], ["C", "4a", 0.1084, 0.1134, 0.9411], ["C", "4a", 0.1408, 0.2479, 0.5644], ["C", "4a", 0.165, 0.0961, 0.5022], ["C", "4a", 0.2483, 0.0599, 0.8165], ["C", "4a", 0.2981, 0.087, 0.269], ["C", "4a", 0.3744, 0.2303, 0.1285], ["C", "4a", 0.4047, 0.0191, 0.2004], ["C", "4a", 0.4144, 0.4679, 0.5109], ["C", "4a", 0.4304, 0.3133, 0.0884], ["C", "4a", 0.49, 0.1046, 0.7313], ["H", "4a", 0.1117, 0.3835, 0.214], ["H", "4a", 0.1286, 0.2339, 0.8941], ["H", "4a", 0.1847, 0.4104, 0.6122], ["H", "4a", 0.1808, 0.0306, 0.2895], ["H", "4a", 0.2289, 0.1405, 0.5018], ["H", "4a", 0.2851, -0.0227, 0.3967], ["H", "4a", 0.2427, 0.2832, 0.8028], ["H", "4a", 0.308, 0.3225, 0.1047], ["H", "4a", 0.3504, 0.2853, 0.7562], ["H", "4a", 0.354, 0.4901, 0.9403], ["H", "4a", 0.4044, 0.2617, 0.5352], ["H", "4a", 0.4823, 0.1645, 0.3923], ["H", "4a", 0.5118, 0.2664, 0.7876], ["O", "4a", 0.2938, 0.3425, 0.2583], ["N", "4a", 0.3501, 0.0772, 0.743]], "relaxed_in": "r²SCAN+rVV10", "starting_structure": "a measured one from the Crystallography Open Database"}, "values": {"r²SCAN_gap_without_the_coupling_eV": 3.01, "r²SCAN_gap_with_the_coupling_eV": 3.01, "valence_top_at": "zone-boundary point k = (0.5, 0.5, −0.5)", "conduction_bottom_at": "near k = (0.83, 0, 0.08)", "valence_spin_splitting_meV": 0, "valence_spin_splitting_coefficient_α_eV_Å": "under 0.05", "conduction_spin_splitting_meV": 0, "conduction_spin_splitting_coefficient_α_eV_Å": "under 0.05"}, "ground_state": {"method": "r²SCAN+rVV10", "program": "dft", "energy_above_hull_meV_per_atom": 137, "magnetic_order": "none"}, "notes_on_the_results": {"notes": ["Without the coupling, neither edge is a threefold level that lies clear of the other bands, so no split-off energy is given.", "Spins at the valence edge: the band's two branches lie within 1 meV of each other. Near the zone-boundary point k = (0.5, 0.5, −0.5) they have no splitting that is linear in k, or one with a coefficient under 0.05 eV Å.", "Spins at the conduction edge: the band's two branches lie within 1 meV of each other. Near the zone-boundary point k = (1, 0, 0) they have no splitting that is linear in k, or one with a coefficient under 0.05 eV Å.", "The remaining notes are on the crystal's structure and ground state.", "Its volume ends 8% smaller than in the measured structure from which it began. The calculation leaves out thermal and zero-point expansion."]}, "run_times": {"this_property": ["r²SCAN single point, 2 runs (60 atoms): 19 s (20 k-points) and 33 s (80 k-points) on 16 vCPUs (Intel Xeon).", "r²SCAN single point with band energies, 3 runs (60 atoms, 20 k-points): from 23 s (bands at 62 k-points) to 58 s (bands at 53 k-points) on 16 vCPUs (Intel Xeon), summing to 2.1 min.", "r²SCAN+SOC single point with band energies (60 atoms, 20 k-points, with a search for the band edges over many further k-points): 2.0 min on 16 vCPUs (Intel Xeon).", "Together these used 80 vCPU-minutes."]}}